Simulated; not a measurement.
{"step": "MoO(NH2)Cl* → MoOCl* + NH2*", "face": "β-Mo₂N(001)", "about": "Part of a network of reactions for the thermal atomic layer deposition of Mo2N on itself. The slab was cut from the crystal at rev-vdW-DF2's lattice (a = 4.244, c = 7.987 Å), and is 10.3 Å thick, with its lowest 67% of atoms held and Mo and N outermost. In rev-vdW-DF2 it had the lowest surface energy of 12 endings with the film's own formula, of 8 low-index faces that aren't polar, each in its smallest cell. In rev-vdW-DF2's tests of this slab with Cl, CO and an adatom, a finer k-mesh than the energies' moved an energy of adsorption by up to 0.03 eV (1.3%), a wider cell (where the site was the same) by 0.01 eV (0.4%), and more held layers by 0.01 eV (0.6%), where the percentages are of those energies' mean size. In rev-vdW-DF2 3.5% of the bulk crystal's phonon modes are imaginary, down to 125i cm⁻¹, so it may distort, though this slab didn't. By that functional's static energies this ending would take up more N wherever the film is stable, so a lone fragment here binds to a face that would probably be partly covered. Vibrations are taken on a rigid slab, so by the reduced mass the stretch of a bond to one of its N, other than H's, can be a quarter or more too low. The film is taken to be this form of the crystal, though it may grow in another, or be amorphous.", "method": "Plane-wave PAW DFT in our DFT code. rev-vdW-DF2 made the structures and vibrations, from starts that learned potentials proposed, and r²SCAN+rVV10, optB88-vdW and RPBE are single points on those structures. optB88-vdW is close kin to rev-vdW-DF2, so their agreement shows little, and RPBE has no dispersion, so it binds large fragments too weakly. A star marks what is adsorbed. Each fragment is alone in its cell on a clean face, where a film that grows is crowded and rough. Energies are electronic, with no zero-point energy unless they say so. The slab is Mo72N36, with its lowest 72 atoms held, in a cell of 1.08 nm² by 27.5 Å, with a dipole correction. Its k-mesh is 2×2 shifted for structures and 3×3 shifted for energies, which are extrapolated from a Gaussian smearing of 0.2 eV. Each energy had a search for lower electronic states. rev-vdW-DF2's also tested for a magnet, and the other methods have spin only where it found one. Wavenumbers are with the slab held still, so by the reduced mass the stretch of a bond to one of its atoms is too low, by up to about half where that atom is much the lighter. Reactants and products are each at their lowest found, and apart, from runs that aren't among those timed here. Atoms count as bonded within 1.22 times the sum of their covalent radii plus 0.1 Å, and hollows of different stacking aren't told apart.", "search": "The learned potential PET-MAD began 18 scans and 40 guesses with the bonds half made, and refined the lowest, which it also tried at 24 other places. Another learned potential climbed from 32 copies of the lowest tops. DFT tried 2 of the lowest paths, and a lower one may exist. Moves between sites and conformers are taken to be faster than the step. One calculator jumped between all these structures, which is the likely cause of any warning on its trajectory's energy.", "known_errors": ["Against 15 barriers of small molecules on Ru, Rh, Ir and NiAl, derived from measurements (three are those of functionals that match molecular beams, one of them RPBE), the mean absolute error was 0.41 eV (46% of the mean size) in rev-vdW-DF2, 0.50 (55%) in r²SCAN+rVV10, 0.35 (39%) in optB88-vdW and 0.16 (18%) in RPBE. On average rev-vdW-DF2 put the 7 from the gas 0.56 eV (77%) too low, the 5 splittings on the surface 0.29 eV (31%) too low and the 3 recombinations 0.28 eV (22%) too high. In rev-vdW-DF2, 29 differences between them of over 0.2 eV (0.87 on average) were 58% off, and 86% had the right sign. So rev-vdW-DF2 missed our pass mark (0.2 eV and 25%, with differences under 50% off and 85% right in sign). RPBE met it. Trends between faces are barely tested. No measured case had a halogen, a precursor or a large ligand, or was on Mo or a silicide.", "In all 26 whole reactions that were checked against tabulated enthalpies (of metal halides, carbonyls and RuO₄), all four methods put the way from the gaseous precursor to the film too far uphill, by a mean 1.6 to 1.9 eV a molecule (47% to 57% of the mean size). Their spread doesn't show this error, and how it's shared among the steps is unknown.", "A random 162 steps were searched again on PET-MAD alone, about three times as hard and from another seed. In rev-vdW-DF2 its top was over 0.1 eV lower (about 14% of a typical barrier) in 24, and that much higher in 11. Only 10 of the lower ones were converged saddles that lead to the products, and those were at most 0.5 eV lower.", "As a test of the program alone, VASP made r²SCAN+rVV10 single points on the same structures for 1099 steps of smaller fragments without spin. Its barriers differed from our DFT code's by a mean 0.004 eV (0.6% of their mean size), and by at most 0.03."], "outcome": "The top is a saddle that was converged on DFT's forces, with a negative curvature along its mode. DFT relaxations from its two sides gave the structures before and after it. Those could stop at 0.05 eV/Å, so either may be a shelf and no true minimum.", "top_above_the_reactants_eV": {"rev-vdW-DF2": 0.65, "r²SCAN+rVV10": 0.72, "optB88-vdW": 0.62, "RPBE": 0.62, "range": "0.10 eV, 15% of their mean size (0.10 eV without RPBE)"}, "reaction_energy_eV": {"rev-vdW-DF2": 0.01, "r²SCAN+rVV10": 0.08, "optB88-vdW": 0.01, "RPBE": 0.03, "range": "0.07 eV, of values near zero (0.07 eV without RPBE)", "signs": "too near zero to tell"}, "rates": {"about": "By transition-state theory, at kT/h over the highest in free energy of the top and the two sides, with no tunnelling, diffusion or count of equivalent paths. Where two fragments meet, a constant is per site, and is to be multiplied by both coverages. The adsorbate's atoms vibrate harmonically on a rigid slab, with imaginary modes and those under 50 cm⁻¹ raised to that, which understates the entropy of what is loosely bound.", "°C": [200, 300, 400], "forward": {"rev-vdW-DF2_zero_point_change_to_the_top_eV": -0.05, "rev-vdW-DF2_prefactor_over_the_top_at_300_°C_per_s": "6.7e+12", "log10_rate_constant_per_s": {"rev-vdW-DF2": [6.4, 7.5, 8.4], "r²SCAN+rVV10": [5.6, 6.9, 7.8], "optB88-vdW": [6.7, 7.8, 8.6], "RPBE": [6.6, 7.7, 8.5], "range": [1.1, 0.9, 0.8], "range_without_RPBE": [1.1, 0.9, 0.8]}}, "backward": {"rev-vdW-DF2_zero_point_change_to_the_top_eV": -0.04, "rev-vdW-DF2_prefactor_over_the_top_at_300_°C_per_s": "9.3e+12", "log10_rate_constant_per_s": {"rev-vdW-DF2": [6.5, 7.7, 8.5], "r²SCAN+rVV10": [6.6, 7.8, 8.6], "optB88-vdW": [6.9, 8.0, 8.8], "RPBE": [7.0, 8.1, 8.9], "range": [0.5, 0.4, 0.4], "range_without_RPBE": [0.4, 0.3, 0.3]}}}, "in_rev-vdW-DF2": {"apart": {"MoO(NH2)Cl*": "Mo to 4 Mo; Cl to 1 Mo; N to 1 Mo; O to 1 Mo", "MoOCl*": "Mo to 4 Mo; Cl to 1 Mo; O to 1 Mo", "NH2*": "N to 2 Mo"}, "along_the_path": {"before": {"eV_against_the_top_on_the_structures_mesh": -0.53, "parting_Mo1–N3_Å": 2.13, "bonded": "Mo to 4 Mo; Cl to 1 Mo; N to 1 Mo; O to 1 Mo"}, "top": {"eV_against_the_top_on_the_structures_mesh": 0.0, "parting_Mo1–N3_Å": 2.91, "bonded": "Mo to 4 Mo; Cl to 1 Mo; N to 1 Mo; O to 1 Mo"}, "after": {"eV_against_the_top_on_the_structures_mesh": -0.53, "parting_Mo1–N3_Å": 3.58, "bonded": "Mo to 4 Mo; Cl to 1 Mo; N to 2 Mo; O to 1 Mo"}}, "at_the_top": {"bonds_to_the_slab_Å": {"Mo1–Mo(s)": [2.53, 2.74, 2.76, 2.86], "Cl2–Mo(s)": [2.53], "N3–Mo(s)": [2.06], "O6–Mo(s)": [2.02]}, "own_bonds_Å": {"Mo1–Cl2": 2.4, "N3–H4": 1.02, "N3–H5": 1.02, "Mo1–O6": 1.82}, "bader_charge_e": -1.13, "bader_charges_e": {"Mo1": 0.88, "Cl2": -0.59, "N3": -1.16, "H4": 0.36, "H5": 0.35, "O6": -0.96}, "work_function_eV": {"clean": 4.15, "with_it": 4.12}, "d_band_centre_of_the_bonded_atoms_when_clean_eV": -0.3, "largest_move_of_a_slab_atom_Å": 0.19, "wavenumbers_cm-1": "165i 102 117 123 173 180 190 262 312 410 434 449 493 640 712 1486 3369 3472", "structure_Å": "Mo1 0.00 0.00 1.54; Cl2 1.56 1.68 2.27; N3 -2.21 1.89 1.73; H4 -2.74 1.17 2.22; H5 -2.07 2.70 2.33; O6 -1.35 -1.20 1.71; Mo(s) 1.49 1.65 -0.26; Mo(s) -1.52 -1.35 -0.30; Mo(s) -1.44 1.63 -0.17; Mo(s) 1.38 -1.26 -0.16"}}, "run_times": ["a search for a fragment's poses with the learned potential PET-MAD (114 atoms): 842 s on 16 vCPUs (AMD EPYC).", "a search for a step's saddles with the learned potential PET-MAD (114 atoms): 1,087 s on 16 vCPUs (AMD EPYC).", "rev-vdW-DF2 search for a saddle and its ends in our DFT code, with the learned potential PET-MAD choosing the steps (114 atoms): 1,927 s on 16 vCPUs (Intel Xeon).", "rev-vdW-DF2 relaxation of a slab in our DFT code (108 atoms): 56 s on 16 vCPUs (AMD EPYC).", "rev-vdW-DF2 single point on a slab in our DFT code, with a search for lower electronic states, 3 runs (108 to 114 atoms): 31 to 1,607 s each on 16 vCPUs (AMD EPYC, Intel Xeon).", "r²SCAN+rVV10 single point on a slab in our DFT code, with a search for lower electronic states, 2 runs (108 to 114 atoms): 227 to 325 s each on 16 vCPUs (AMD EPYC, Intel Xeon).", "optB88-vdW single point on a slab in our DFT code, with a search for lower electronic states, 2 runs (108 to 114 atoms): 82 to 95 s each on 16 vCPUs (AMD EPYC, Intel Xeon).", "RPBE single point on a slab in our DFT code, with a search for lower electronic states, 2 runs (108 to 114 atoms): 102 to 122 s each on 16 vCPUs (AMD EPYC, Intel Xeon).", "searches for saddles and their ends with a learned potential, and not DFT (114 atoms): 14 s on one shared H100.", "rev-vdW-DF2 force constants of an adsorbate by finite differences in our DFT code (114 atoms): 782 s on 16 vCPUs (AMD EPYC)."]}